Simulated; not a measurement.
{"formula": "ScMg2Rh3", "space_group": "P-3m1", "property": "plasma frequency and Fermi velocity", "method": {"name": "r²SCAN", "program": "The DFT code and BoltzTraP2 26.3.1", "known_error": "In our tests on 28 metals, its plasma frequencies missed the measured ones by 13% in the median and were mostly too high, most of all in the magnets Fe and FeSn, at 1.7 and 2.6 times the measured."}, "notes": ["BoltzTraP2 interpolated the bands from 606 irreducible k-points. The sums over the Fermi surface are at 300 K, without spin–orbit coupling. The plasma frequency is Drude's, unscreened. All electrons are taken to have one mean free path λ, which isn't calculated. Correlations that make electrons heavier are left out."], "values": {"plasma_frequency_eV": 5.99, "rms_fermi_velocity_1e5_m_per_s": 7.26, "resistivity_times_mean_free_path_1e-16_ohm_m2": 10.2, "lowest_plasma_frequency_eV": 5.84, "highest_plasma_frequency_eV": 6.07, "resistivity_times_mean_free_path_along_best_axis_1e-16_ohm_m2": 10.0, "resistivity_times_mean_free_path_along_worst_axis_1e-16_ohm_m2": 10.7}, "structure": {"cell": {"a": 4.43, "c": 5.396}, "sites": [["Sc", "1a", 0, 0, 0], ["Mg", "2d", "1/3", "2/3", 0.3386], ["Rh", "1b", 0, 0, 0.5], ["Rh", "2d", "1/3", "2/3", 0.8324]], "relaxed_in": "r²SCAN", "starting_structure": "a calculated one from the Alexandria database"}, "ground_state": {"method": "r²SCAN", "program": "dft", "energy_above_hull_meV_per_atom": 0, "magnetic_order": "none"}, "notes_on_the_results": {"notes": ["The plasma frequency is 6.07 eV in the ab plane and 5.84 along c, with a root mean square of 5.99. On their own k-mesh, these sums have 0.40 states per eV and atom at the Fermi level.", "The resistivity times λ is 10.0 × 10⁻¹⁶ Ω m² in the ab plane and 10.7 along c, with a harmonic mean of 10.2."]}, "run_times": {"this_property": ["r²SCAN single point with band energies, 4 runs (6 atoms, 486 k-points): from 10 s (bands at 101 k-points) to 15 s (bands at 320 k-points) on 4 vCPUs (AMD EPYC), summing to 53 s.", "r²SCAN single point with band energies (6 atoms, 486 k-points, bands at 606 k-points): 8 s on 16 vCPUs (AMD EPYC).", "BoltzTraP2, band interpolation and Boltzmann transport, 3 runs (6 atoms, 3 bands): from 8 s (101 irreducible k-points) to 10 s (606 irreducible k-points) on 4 vCPUs, summing to 26 s.", "Together these used 7.4 vCPU-minutes."]}}